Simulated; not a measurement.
{"formula": "Cs4HI2Br", "space_group": "P2/m", "property": "orbital make-up of the electronic states", "method": {"name": "r²SCAN+rVV10, with Löwdin's projections of the states", "program": "our DFT code", "known_error": "In our tests on 61 crystals, our DFT code and VASP agreed within 0.05 eV on a centre and 1 point on a share nine times in ten, but another choice of orbitals often changes a share by 10 to 60% of itself, and typically moves a centre by 0.1 eV, or by 0.3 for an early metal's d and 0.7 for a metal's p."}, "notes": ["Our DFT code projects the states on free atoms' orbitals, made orthogonal by Löwdin's method, and our own script averages over energy, so counts and shares are approximate.", "A shell's centre is the mean energy of the middle 80% of its filled states, over all its element's atoms, and its marks are the means around their 10% and 90% points. Its count includes its share of the bonds, so a formally empty shell has one too.", "Energies are from the valence-band top, and states are counted down to −12 eV, or −17 for Cs 5p, I 5p and Br 4p. A shell may have gaps between its marks, so its centre is a mean and needn't be a level. Weight in a distant band can pull a mark far out, and the centre too.", "The shares of the highest filled and the lowest empty state are means over any states that are degenerate with them. Those within 0.3 eV can differ, since a flatter band nearby can outweigh that state.", "The empty d shell of Cs isn't projected on, so the other atoms' shares take in part of that weight.", "These states are calculated without spin–orbit coupling, which would split Br 4p, Cs 5p and I 5p.", "The remaining notes are on the crystal's structure and ground state.", "The gap in r²SCAN+rVV10 is typically 20 to 30% too narrow, by our tests."], "caution": "Some of these results are doubtful; see the notes after them.", "values": {"filled_shells": {"Cs 5p": {"electrons_per_atom": 6.0, "centre_eV": -8.14, "lower_mark_eV": -8.3, "upper_mark_eV": -8.0}, "H 1s": {"electrons_per_atom": 1.6, "centre_eV": -0.08, "lower_mark_eV": -0.2, "upper_mark_eV": 0.0}, "I 5p": {"electrons_per_atom": 5.7, "centre_eV": -1.58, "lower_mark_eV": -1.9, "upper_mark_eV": -1.3}, "Br 4p": {"electrons_per_atom": 5.8, "centre_eV": -2.3, "lower_mark_eV": -2.4, "upper_mark_eV": -2.0}}, "shares_within_0.3_eV_of_the_valence_band_top_percent": {"H 1s": 79, "I 5p": 3, "the rest": 18}, "shares_within_0.3_eV_of_the_conduction_band_bottom_percent": {"H 1s": 1, "I 5p": 1, "the rest": 98}, "shares_of_the_highest_filled_state_percent": {"H 1s": 85, "I 5p": 3, "the rest": 12}, "shares_of_the_lowest_empty_state_percent": {"H 1s": 1, "the rest": 99}}, "structure": {"cell": {"a": 8.895, "b": 5.139, "c": 8.941, "beta": 109.24}, "sites": [["Cs", "2m", 0.2446, 0, 0.7797], ["Cs", "2n", 0.2274, 0.5, 0.2157], ["H", "1a", 0, 0, 0], ["I", "1f", 0, 0.5, 0.5], ["I", "1g", 0.5, 0, 0.5], ["Br", "1e", 0.5, 0.5, 0]], "relaxed_in": "r²SCAN+rVV10", "starting_structure": "a calculated one from the Alexandria database"}, "ground_state": {"method": "r²SCAN+rVV10", "program": "our DFT code", "energy_above_hull_meV_per_atom": 61, "magnetic_order": "none"}, "notes_on_the_results": {"notes": ["The highest energy at which Cs 5p holds most of the states is −7.94 eV, and the next band begins 5.40 eV above that.", "The rest of the states lies in shells that aren't named, such as most elements' outer s, or in no orbital, as between the atoms. At the conduction-band bottom it is so large that the named shells are a poor description. Most metals' empty p shells aren't projected on, so their neighbours' counts and shares take in part of that weight."]}, "run_times": {"this_property": ["Our DFT code, r²SCAN+rVV10 single point with density of states (8 atoms, 45 k-points, 539-point k-mesh for the density of states): 29 s on 16 vCPUs (Intel Xeon)."]}}